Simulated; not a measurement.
{"formula": "CsNa3P4O12·4H2O", "space_group": "Imm2", "property": "Seebeck coefficient against doping and temperature", "of": {"carriers": "holes"}, "method": {"name": "Boltzmann equation at a constant relaxation time, on r²SCAN's bands with spin–orbit coupling", "program": "The DFT code and BoltzTraP2 26.3.1", "known_error": "In our only tests with gaps over 1 eV in r²SCAN, on three oxides and TiCoSb, whose gaps reach 2.2 eV, it fell short of all 14 measured coefficients, typically by a third."}, "notes": ["BoltzTraP2 interpolated the bands from 60 k-points that symmetry leaves distinct, and misses further points near the edges by about 1 meV.", "Each mass is that of one parabolic band with as many holes and the same conductivity or Seebeck coefficient.", "While one sign of carrier conducts, the coefficient depends on how the relaxation time changes with energy, and not on its length. The second set of values has scattering in proportion to the density of states, which in doped crystals missed measurements by more, nearly always falling short, and sometimes had the wrong sign.", "Doping only moves the Fermi level in the static crystal's bands, which is crude at 10²¹ per cm³. Phonon drag and polarons are left out, and whether the crystal can be so doped or so heated isn't calculated.", "The remaining notes are on the crystal's structure and ground state.", "The gap in r²SCAN is typically 20 to 30% too narrow, by our tests."], "caution": "Some of these results are doubtful; see the notes after them.", "structure": {"cell": {"a": 7.765, "b": 14.376, "c": 6.949}, "sites": [["Cs", "2a", 0, 0, -0.0099], ["Na", "2b", 0, 0.5, 0.3217], ["Na", "4d", 0, 0.2795, 0.2729], ["H", "8e", 0.0993, 0.2444, 0.9038], ["H", "8e", 0.0989, 0.3598, 0.6557], ["P", "8e", 0.1952, 0.1018, 0.5039], ["O", "4c", 0.2016, 0, 0.4043], ["O", "4d", 0, 0.1066, 0.5802], ["O", "4d", 0, 0.2147, 0.9626], ["O", "4d", 0, 0.3696, 0.5718], ["O", "8e", 0.1962, 0.3953, 0.1789], ["O", "8e", 0.2215, 0.169, 0.3429]], "relaxed_in": "r²SCAN", "starting_structure": "a measured one from the Crystallography Open Database"}, "values": {"net_doping_per_cm3": [1e+18, 1e+19, 1e+20, 1e+21], "seebeck_coefficient_microvolt_per_K": {"300 K": [762, 563, 364, 155], "600 K": [789, 590, 392, 189], "900 K": [819, 620, 422, 222]}, "seebeck_coefficient_with_scattering_by_density_of_states_microvolt_per_K": {"300 K": [795, 596, 397, 192], "600 K": [806, 608, 409, 204], "900 K": [820, 621, 422, 220]}, "seebeck_coefficient_by_axis_microvolt_per_K": {"a": {"300 K": [758, 560, 360, 151], "600 K": [781, 583, 384, 180], "900 K": [808, 610, 411, 211]}, "b": {"300 K": [790, 592, 393, 191], "600 K": [851, 652, 454, 257], "900 K": [882, 684, 486, 288]}, "c": {"300 K": [798, 600, 402, 206], "600 K": [824, 625, 426, 223], "900 K": [849, 651, 452, 252]}}, "conductivity_over_relaxation_time_1e18_per_ohm_m_s": {"300 K": [0.0014, 0.014, 0.14, 1.3], "600 K": [0.00096, 0.0096, 0.095, 0.87], "900 K": [0.00068, 0.0068, 0.067, 0.62]}, "conductivity_over_relaxation_time_by_axis_1e18_per_ohm_m_s": {"a": {"300 K": [0.0039, 0.039, 0.39, 3.6], "600 K": [0.0025, 0.025, 0.25, 2.2], "900 K": [0.0017, 0.017, 0.17, 1.5]}, "b": {"300 K": [0.00024, 0.0024, 0.024, 0.24], "600 K": [0.00023, 0.0023, 0.023, 0.23], "900 K": [0.00022, 0.0022, 0.022, 0.22]}, "c": {"300 K": [0.00014, 0.0014, 0.014, 0.14], "600 K": [0.00013, 0.0013, 0.013, 0.13], "900 K": [0.00011, 0.0011, 0.011, 0.1]}}, "fermi_level_below_the_valence_band_top_eV": {"300 K": [-0.19, -0.13, -0.07, -0.01], "600 K": [-0.42, -0.3, -0.18, -0.05], "900 K": [-0.65, -0.47, -0.3, -0.11]}, "conductivity_mass_in_electron_masses": {"300 K": [20, 20, 20, 21], "600 K": [29, 29, 30, 32], "900 K": [42, 42, 42, 46]}, "seebeck_mass_in_electron_masses": {"300 K": [8.0, 8.0, 7.8, 6.4], "600 K": [4.9, 4.9, 4.9, 4.3], "900 K": [4.1, 4.1, 4.1, 3.9]}, "highest_power_factor_over_relaxation_time_1e10_W_per_m_K2_s": {"300 K": 3.4, "600 K": 3.1, "900 K": 3.1}, "doping_at_that_power_factor_per_cm3": {"300 K": 7e+20, "600 K": 9e+20, "900 K": 1e+21}, "seebeck_coefficient_at_that_power_factor_microvolt_per_K": {"300 K": 196, "600 K": 199, "900 K": 222}, "gap_of_these_bands_eV": 5.89}, "ground_state": {"method": "r²SCAN", "program": "dft", "energy_above_hull_meV_per_atom": 33, "magnetic_order": "none"}, "notes_on_the_results": {"notes": ["The holes are so heavy that they may hop rather than move in bands, which the calculation assumes.", "The bands have a gap of 5.89 eV, against a gap of 5.89 eV without spin–orbit coupling.", "Within 0.3 eV of their top, the valence bands have maxima at the zone-boundary point k = (0.5, 0.5, 0) (one valley), at the zone-boundary point k = (0.5, 0.5, 0.5) (one valley, in one spin–orbit branch, 0.13 eV lower), at the zone-boundary point k = (0.5, 0.5, 0) (one valley, in one spin–orbit branch, 0.13 eV lower), at the zone-boundary point k = (0, 1, 0) (one valley, 0.17 eV lower) and further off at other points. Here k is in the reciprocal axes of the conventional cell. Valleys with a barrier of under 15 meV between them count as one. Where the coupling parts the spins, a valley that is named for a point may lie beside it.", "The values without an axis are for grains of all orientations side by side. It can conduct under 5% as well along c as it does at best, so the coefficient there is of little use.", "The highest power factor is sought among the dopings of 10¹⁷ to 10²¹ per cm³ that give the coefficient the carriers' own sign, and leave the Fermi level within 0.5 eV of the gap. At 900 K it is still rising at one of those limits."]}, "run_times": {"this_property": ["r²SCAN+SOC single point with band energies, 3 runs (32 atoms, 32 k-points): from 28 s (bands at 9 k-points) to 93 s (bands at 65 k-points) on 16 vCPUs (AMD EPYC), summing to 2.8 min.", "BoltzTraP2, band interpolation and Boltzmann transport (32 atoms, 34 bands, 60 irreducible k-points): 7 s on 4 vCPUs (AMD EPYC).", "BoltzTraP2, band interpolation and search for valleys (32 atoms, 34 bands, 60 irreducible k-points): 3 s on 4 vCPUs (AMD EPYC).", "Together these used 46 vCPU-minutes."]}}